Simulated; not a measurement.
{"formula": "Ti5VRu4", "space_group": "P4/mmm", "property": "magnetic moments under pressure", "method": {"name": "r²SCAN, from cells of slightly less and more volume with the shape and atoms relaxed, at 0 K", "program": "dft", "known_error": "In our tests of r²SCAN on three strongly magnetic metals, the net moment's fall with pressure was within 12% of the measured one in two of them, but three times too small in YFe₂, and in 29 crystals whose d ln m/d ln V was 1 or more, another meta-GGA found no magnetic order in half, and typically differed by a factor of two in the rest."}, "notes": ["The remaining notes are on the crystal's structure and ground state.", "r²SCAN can give a metal moments that are too large, or that the real one lacks, and can choose the wrong order."], "values": {"log_moment_slope_with_log_volume": 2.25, "hydrostatic_bulk_modulus_GPa": 196}, "structure": {"cell": {"a": 3.079, "c": 15.508}, "sites": [["Ti", "1a", 0, 0, 0], ["Ti", "2g", 0, 0, 0.1972], ["Ti", "2g", 0, 0, 0.3937], ["V", "1d", 0.5, 0.5, 0.5], ["Ru", "2h", 0.5, 0.5, 0.0988], ["Ru", "2h", 0.5, 0.5, 0.2968]], "relaxed_in": "r²SCAN", "starting_structure": "a calculated one from the Alexandria database"}, "ground_state": {"method": "r²SCAN", "program": "dft", "energy_above_hull_meV_per_atom": 0, "magnetic_order": "antiferromagnetic"}, "notes_on_the_results": {"notes": ["With 2% less and more volume (steps of 0.02 in ln V), and the shape and atoms relaxed, in the same magnetic order, the pressure changes by +4.07 and −3.76 GPa, which is a bulk modulus of 196 GPa. Each 1% of volume changes a by 0.34% and c by 0.33%.", "The integral of the spin density's size, which is 0.30 μB per atom, changes by −4.65% when squeezed and by +4.34% when stretched, so d ln m/d ln V is 2.25."]}, "run_times": {"this_property": ["r²SCAN relaxation in a fixed cell, 5 runs (20 atoms, 288 k-points, spin-polarised): from 34 s (2 steps) to 1.8 min (4 steps) on 16 vCPUs, summing to 6.4 min."]}}